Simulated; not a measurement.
{"formula": "Yb2Ti2O5Se2", "space_group": "C2/m", "property": "band gap", "method": {"name": "HSE06, without phonons or spin–orbit coupling", "program": "dft", "known_error": "We have no test on such magnets, and in our tests on 44 magnetic insulators of 3d metals HSE06 missed the measured gap by 0.7 eV on average."}, "notes": ["Whether the gap is direct is judged in the zone of the magnetic cell, which is twice as large as the crystal's primitive cell and folds its bands.", "HSE06 with spin–orbit coupling isn't set up here for magnets.", "Spin–orbit coupling, which is left out, splits a partly filled f shell, and may change this gap markedly.", "The remaining notes are on the crystal's structure and ground state.", "r²SCAN binds trivalent Yb too weakly, by about 0.6 eV for each Yb atom beyond its usual error, and divalent YbCl₂ by 0.4, in our tests against measurement. It also puts Yb's filled 4f levels too high, which narrows the gap of a compound of divalent Yb or closes it.", "r²SCAN can give a metal moments that are too large, or that the real one lacks, and can choose the wrong order."], "caution": "The crystal's structure or ground state is in some doubt; see the notes after the results.", "values": {"band_gap_eV": 0.87, "gap_type": "direct", "least_direct_gap_eV": 0.87, "band_gap_with_spin_orbit_eV": null, "sizes_of_the_largest_moments_within_atomic_spheres_μB": {"Yb": 0.98}}, "structure": {"cell": {"a": 5.335, "b": 5.336, "c": 12.221, "beta": 102.33}, "sites": [["Yb", "4i", 0.3469, 0, 0.6851], ["Ti", "4i", 0.0735, 0, 0.1506], ["O", "2a", 0, 0, 0], ["O", "8j", 0.1554, 0.2504, 0.809], ["Se", "4i", 0.2022, 0, 0.4097]], "relaxed_in": "r²SCAN", "starting_structure": "a calculated one from the Alexandria database"}, "ground_state": {"method": "r²SCAN", "program": "dft", "energy_above_hull_meV_per_atom": 30, "band_gap_eV": 0.0, "band_gap_with_spin_orbit_eV": 0.0, "magnetic_order": "antiferromagnetic", "kind_of_order_is_decided_in_this_method": false}, "notes_on_the_results": {"notes": ["The structure was relaxed as a metal's, since r²SCAN leaves it no gap.", "The remaining notes are on the crystal's structure and ground state.", "The crystal's relaxation moved far from the starting structure.", "The crystal's structure is within 0.1 Å of space group I4/mmm.", "The magnetic order is undecided, since the lowest states are too close to rank with confidence.", "With an open 4f shell on Yb, the crystal may really have a gap: in our tests r²SCAN left none in NaYbS₂, to which HSE06 gave 2.2 eV.", "Spin–orbit coupling takes the ground state's density of states at the Fermi level from 0.65 to 0.86 per eV per atom. So large a change may come from a sharp peak, and is then unreliable."]}, "run_times": {"this_property": ["HSE06 single point with band energies, 2 runs (22 atoms, 60 k-points, spin-polarised): 64 min (bands at 5 k-points) and 70 min (bands at 7 k-points) on 32 vCPUs (Intel Xeon).", "PBEsol+U single point (22 atoms, 9 k-points, spin-polarised): 20 s on 4 vCPUs (Intel Xeon).", "HSE06 single point (22 atoms, 60 k-points, spin-polarised): 2.3 h on 16 vCPUs (Intel Xeon).", "Together these used 108 vCPU-hours."]}}